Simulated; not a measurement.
{"step": "Ru(cymene)* + O* → Ru(cyclo[C(C(CH3)2)CHCHC(CH3)CHCH])* + OH*", "abbreviations": {"cymene": "p-cymene, C10H14"}, "face": "Ru(10-11)", "about": "Part of a network of reactions for the thermal atomic layer deposition of Ru on itself. The slab was cut from the crystal at rev-vdW-DF2's lattice (a = 2.711, c = 4.276 Å), and is 6.5 Å thick, with its lowest 50% of atoms held. In rev-vdW-DF2 its surface energy is 10% above that of the lowest face that was tried, (0001). In rev-vdW-DF2's tests of this slab with Cl, CO and an adatom, a finer k-mesh than the energies' moved an energy of adsorption by up to 0.02 eV (1.0%), a wider cell (where the site was the same) by 0.008 eV (0.4%), and more held layers by 0.09 eV (4.8%), where the percentages are of those energies' mean size.", "method": "Plane-wave PAW DFT in our DFT code. rev-vdW-DF2 made the structures and vibrations, from starts that learned potentials proposed, and r²SCAN+rVV10, optB88-vdW and RPBE are single points on those structures. optB88-vdW is close kin to rev-vdW-DF2, so their agreement shows little, and RPBE has no dispersion, so it binds large fragments too weakly. A star marks what is adsorbed. Each fragment is alone in its cell on a clean face, where a film that grows is crowded and rough. Energies are electronic, with no zero-point energy unless they say so. The slab is Ru96, with its lowest 48 atoms held, in a cell of 1.59 nm² by 25 Å, with a dipole correction. Its k-mesh is 2×2 shifted for structures and 2×2 shifted for energies, which are extrapolated from a Gaussian smearing of 0.2 eV. Each energy had a search for lower electronic states. rev-vdW-DF2's also tested for a magnet, and the other methods have spin only where it found one. Wavenumbers are with the slab held still, so by the reduced mass the stretch of a bond to one of its atoms is too low, by up to about half where that atom is much the lighter. Reactants and products are each at their lowest found, and apart, from runs that aren't among those timed here. Atoms count as bonded within 1.22 times the sum of their covalent radii plus 0.1 Å, and hollows of different stacking aren't told apart.", "search": "The learned potential PET-MAD began 18 scans and 40 guesses with the bonds half made, and refined the lowest, which it also tried at 24 other places. Another learned potential climbed from 32 copies of the lowest tops. DFT tried 3 of the lowest paths, and a lower one may exist. Moves between sites and conformers are taken to be faster than the step. One calculator jumped between all these structures, which is the likely cause of any warning on its trajectory's energy.", "known_errors": ["Against 15 barriers of small molecules on Ru, Rh, Ir and NiAl, derived from measurements (three are those of functionals that match molecular beams, one of them RPBE), the mean absolute error was 0.41 eV (46% of the mean size) in rev-vdW-DF2, 0.50 (55%) in r²SCAN+rVV10, 0.35 (39%) in optB88-vdW and 0.16 (18%) in RPBE. On average rev-vdW-DF2 put the 7 from the gas 0.56 eV (77%) too low, the 5 splittings on the surface 0.29 eV (31%) too low and the 3 recombinations 0.28 eV (22%) too high. In rev-vdW-DF2, 29 differences between them of over 0.2 eV (0.87 on average) were 58% off, and 86% had the right sign. So rev-vdW-DF2 missed our pass mark (0.2 eV and 25%, with differences under 50% off and 85% right in sign). RPBE met it. Trends between faces are barely tested. No measured case had a halogen, a precursor or a large ligand, or was on Mo or a silicide.", "In all 26 whole reactions that were checked against tabulated enthalpies (of metal halides, carbonyls and RuO₄), all four methods put the way from the gaseous precursor to the film too far uphill, by a mean 1.6 to 1.9 eV a molecule (47% to 57% of the mean size). Their spread doesn't show this error, and how it's shared among the steps is unknown.", "A random 162 steps were searched again on PET-MAD alone, about three times as hard and from another seed. In rev-vdW-DF2 its top was over 0.1 eV lower (about 14% of a typical barrier) in 24, and that much higher in 11. Only 10 of the lower ones were converged saddles that lead to the products, and those were at most 0.5 eV lower.", "As a test of the program alone, VASP made r²SCAN+rVV10 single points on the same structures for 1099 steps of smaller fragments without spin. Its barriers differed from our DFT code's by a mean 0.004 eV (0.6% of their mean size), and by at most 0.03."], "outcome": "The top is a saddle that was converged on DFT's forces, with a negative curvature along its mode. DFT relaxations from its two sides gave the structures before and after it. Those could stop at 0.05 eV/Å, so either may be a shelf and no true minimum.", "top_above_the_reactants_eV": {"rev-vdW-DF2": 1.47, "r²SCAN+rVV10": 1.56, "optB88-vdW": 1.45, "RPBE": 1.4, "range": "0.16 eV, 11% of their mean size (0.11 eV without RPBE)"}, "reaction_energy_eV": {"rev-vdW-DF2": -0.1, "r²SCAN+rVV10": -0.29, "optB88-vdW": 0.08, "RPBE": 0.78, "range": "1.07 eV, 342% of their mean size (0.37 eV without RPBE)", "signs": "differ"}, "rates": {"about": "By transition-state theory, at kT/h over the highest in free energy of the top and the two sides, with no tunnelling, diffusion or count of equivalent paths. Where two fragments meet, a constant is per site, and is to be multiplied by both coverages. The adsorbate's atoms vibrate harmonically on a rigid slab, with imaginary modes and those under 50 cm⁻¹ raised to that, which understates the entropy of what is loosely bound.", "°C": [200, 300, 400], "forward": {"rev-vdW-DF2_zero_point_change_to_the_top_eV": -0.12, "rev-vdW-DF2_prefactor_over_the_top_at_300_°C_per_s": "1.4e+13", "log10_rate_constant_per_s": {"rev-vdW-DF2": [-1.2, 1.3, 3.1], "r²SCAN+rVV10": [-2.2, 0.5, 2.5], "optB88-vdW": [-1.1, 1.5, 3.3], "RPBE": [-0.5, 2.0, 3.7], "range": [1.7, 1.5, 1.2], "range_without_RPBE": [1.1, 1.0, 0.8]}}, "backward": {"rev-vdW-DF2_zero_point_change_to_the_top_eV": -0.01, "rev-vdW-DF2_prefactor_over_the_top_at_300_°C_per_s": "7.8e+13", "log10_rate_constant_per_s": {"rev-vdW-DF2": [-2.8, 0.2, 2.2], "r²SCAN+rVV10": [-5.7, -2.3, 0.1], "optB88-vdW": [-0.6, 2.0, 3.7], "RPBE": [7.4, 8.6, 9.4], "range": [13.1, 10.9, 9.3], "range_without_RPBE": [5.1, 4.3, 3.6]}}}, "in_rev-vdW-DF2": {"apart": {"Ru(cymene)*": "Ru to 4 Ru", "O*": "O to 3 Ru", "Ru(cyclo[C(C(CH3)2)CHCHC(CH3)CHCH])*": "Ru to 5 Ru; C to 1 Ru (×5); C to 2 Ru", "OH*": "O to 3 Ru"}, "along_the_path": {"before": {"eV_against_the_top_on_the_structures_mesh": -1.17, "parting_C12–H13_Å": 1.11, "forming_H13–O26_Å": 2.58, "bonded": "Ru to 4 Ru; O to 4 Ru"}, "top": {"eV_against_the_top_on_the_structures_mesh": 0.0, "parting_C12–H13_Å": 1.55, "forming_H13–O26_Å": 1.08, "bonded": "Ru to 4 Ru; O to 2 Ru"}, "after": {"eV_against_the_top_on_the_structures_mesh": -0.02, "parting_C12–H13_Å": 1.84, "forming_H13–O26_Å": 1.01, "bonded": "Ru to 4 Ru; O to 2 Ru"}}, "at_the_top": {"bonds_to_the_slab_Å": {"Ru1–Ru(s)": [2.54, 2.57, 2.59, 2.62], "O26–Ru(s)": [2.03, 2.03]}, "own_bonds_Å": {"Ru1–C6": 2.29, "C2–C6": 1.5, "Ru1–C7": 2.25, "C6–C7": 1.43, "Ru1–C9": 2.32, "C7–C9": 1.42, "Ru1–C11": 2.52, "C9–C11": 1.44, "C11–C12": 1.42, "C12–C14": 1.51, "C12–C18": 1.51, "Ru1–C22": 2.3, "C11–C22": 1.45, "Ru1–C24": 2.27, "C6–C24": 1.42, "C22–C24": 1.42}, "bader_charge_e": -0.38, "bader_charges_e": {"Ru1": 0.24, "C2": 0.03, "C6": -0.05, "C7": -0.08, "C9": -0.1, "C11": -0.02, "C12": -0.09, "C14": 0.02, "C18": 0.03, "C22": -0.1, "C24": -0.08, "O26": -0.98}, "work_function_eV": {"clean": 5.2, "with_it": 4.25}, "d_band_centre_of_the_bonded_atoms_when_clean_eV": -1.37, "largest_move_of_a_slab_atom_Å": 0.1, "wavenumbers_cm-1": "364i 37 46 57 96 106 112 121 146 148 152 158 174 212 216 253 273 327 331 343 368 395 450 458 513 522 598 634 643 776 799 831 856 897 905 913 938 966 976 981 1011 1039 1079 1082 1097 1153 1181 1199 1273 1323 1324 1352 1363 1368 1373 1411 1424 1424 1428 1429 1443 1455 1460 1501 1659 2895 2904 2926 2937 2983 2987 3005 3014 3017 3083 3086 3106 3114", "structure_Å": "Ru1 0.00 0.00 1.61; C2 -1.15 2.61 3.55; H3 -0.48 3.36 3.09; H4 -1.29 2.89 4.61; H5 -2.12 2.67 3.05; C6 -0.57 1.23 3.46; C7 0.84 1.01 3.44; H8 1.52 1.87 3.39; C9 1.38 -0.30 3.45; H10 2.47 -0.40 3.41; C11 0.56 -1.47 3.58; C12 1.09 -2.78 3.79; H13 1.57 -3.12 2.35; C14 0.13 -3.93 3.94; H15 0.69 -4.88 3.98; H16 -0.47 -3.86 4.87; H17 -0.58 -4.01 3.10; C18 2.45 -2.94 4.41; H19 2.41 -2.78 5.51; H20 2.83 -3.96 4.24; H21 3.20 -2.24 4.01; C22 -0.85 -1.23 3.36; H23 -1.54 -2.07 3.27; C24 -1.40 0.08 3.41; H25 -2.48 0.21 3.33; O26 2.05 -3.54 1.47; Ru(s) 1.78 0.25 -0.23; Ru(s) 0.00 -1.82 -0.28; Ru(s) -0.22 1.98 0.05; Ru(s) -2.04 -0.19 0.04; Ru(s) 2.67 -2.20 0.08; Ru(s) 0.84 -4.35 0.06"}}, "notes": ["Whatever has over nine atoms other than H is in a wider cell than the rest. Each energy is taken against its own cell's clean slab."], "doubts": ["Some of these results are doubtful; see the notes after them."], "notes_on_the_results": {"doubts": ["Ru(cyclo[C(C(CH3)2)CHCHC(CH3)CHCH])* has a ring that lies on the slab, and holds its Ru by only one carbon, so it's well on the way to splitting."]}, "run_times": ["a search for a fragment's poses with the learned potential PET-MAD (121 atoms): 1,361 s on 16 vCPUs (Intel Xeon).", "a search for a step's saddles with the learned potential PET-MAD (122 atoms): 2,545 s on 16 vCPUs (Intel Xeon).", "rev-vdW-DF2 search for a saddle and its ends in our DFT code, with the learned potential PET-MAD choosing the steps, 2 runs (122 atoms): 1,148 to 1,193 s each on 16 vCPUs (AMD EPYC, Intel Xeon).", "rev-vdW-DF2 relaxation of a slab in our DFT code (96 atoms): 107 s on 16 vCPUs (Intel Xeon).", "rev-vdW-DF2 single point on a slab in our DFT code, with a search for lower electronic states, 3 runs (96 to 122 atoms): 45 to 833 s each on 16 vCPUs (AMD EPYC, Intel Xeon).", "r²SCAN+rVV10 single point on a slab in our DFT code, with a search for lower electronic states, 2 runs (96 to 122 atoms): 422 to 547 s each on 16 vCPUs (Intel Xeon).", "optB88-vdW single point on a slab in our DFT code, with a search for lower electronic states, 2 runs (96 to 122 atoms): 58 to 91 s each on 16 vCPUs (AMD EPYC).", "RPBE single point on a slab in our DFT code, with a search for lower electronic states, 2 runs (96 to 122 atoms): 39 to 61 s each on 16 vCPUs (AMD EPYC, Intel Xeon).", "searches for saddles and their ends with a learned potential, and not DFT (122 atoms): 20 s on one shared H100.", "rev-vdW-DF2 force constants of an adsorbate by finite differences in our DFT code, 5 runs (122 atoms): 1,224 to 3,874 s each on 16 vCPUs (AMD EPYC, Intel Xeon)."]}